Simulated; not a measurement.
{"formula": "Rb2CuHgBr6", "space_group": "P2_1/c", "property": "magnetic ordering temperature, exchange couplings and magnons", "method": {"name": "r²SCAN+U+rVV10 (U = 3 eV on Cu) fit to collinear orders' energies, with a classical Monte Carlo", "program": "The DFT code and UppASD 6.0.2", "known_error": "Our tests had too few crystals with such spins to give its error."}, "notes": ["The couplings are from the energies of collinear orders, with the relaxed crystal held. 13 runs were made, in cells of up to 40 atoms. The k-meshes have 16 to 36 points.", "The Curie–Weiss temperature is much rougher than an ordering temperature, and can have the wrong sign where couplings compete.", "With the same couplings, quantum spins S would have mean-field and Curie–Weiss temperatures (S + 1)/S times as large as these classical ones.", "With a U the couplings and magnons may still be too strong. Classical spins order too low, which can hide that in the temperature.", "The values leave out spin–orbit coupling.", "The remaining notes are on the crystal's structure and ground state.", "In our tests on five chlorides and bromides, the gap in r²SCAN with a U was up to 1.5 eV too narrow.", "r²SCAN+U+rVV10 can choose the wrong magnetic order, or give one to a crystal that really has none."], "caution": "Some of these results are doubtful; see the notes after them.", "structure": {"cell": {"a": 7.95, "b": 7.326, "c": 13.062, "beta": 124.39}, "sites": [["Rb", "4e", 0.2386, -0.0219, 0.7474], ["Cu", "2a", 0, 0, 0], ["Hg", "2d", 0.5, 0, 0.5], ["Br", "4e", 0.1695, 0.5012, 0.7244], ["Br", "4e", 0.2086, 0.2403, 0.5192], ["Br", "4e", 0.3366, 0.7309, 0.5297]], "relaxed_in": "r²SCAN+U+rVV10 (U = 3 eV on Cu)", "starting_structure": "a calculated one from the Alexandria database"}, "values": {"neel_temperature_K": null}, "ground_state": {"method": "r²SCAN+U+rVV10", "program": "dft", "energy_above_hull_meV_per_atom": 11, "magnetic_order": "antiferromagnetic"}, "notes_on_the_results": {"notes": ["The fit is too poor for any of the figures below to be given as a value. Such a misfit comes from couplings of more than two spins, from orbitals that are filled differently in different orders, or from longer couplings than could be fitted.", "They are fitted to E = −Σ J e·e over pairs of unit vectors, so a positive J favours parallel spins. There are 4 couplings, out to 8.0 Å, which take in those of longer bonds. Of the couplings, 3 are too small to tell from none, and taken as none. The fit misses the energies by 2.4 meV per spin, where those energies span 7.1 meV per spin. The spins are Cu 1.0 μB, by the orders' net moments.", "The chief couplings in meV, each with the first atom's number of such neighbours and how their spins lie: Cu–Cu −1.54 (2 at 7.95 Å, opposed).", "All of one atom's couplings add up to: Cu +3.07 meV. In such a sum each counts as positive where it favours this order. In the model, parallel spins lie 3.1 meV per spin above this order, with the structure held.", "In the model this order is stable against every small turn, so no spiral, canting or other order lies lower.", "In a classical Monte Carlo (UppASD) it orders at 0.31 K, against 12 K in mean field. Its couplings of over a twentieth of the strongest join the spins only into chains. The Monte Carlo's figure then rests on what little holds the order together, and on the shape of the sample that was simulated, so it isn't given as a value. Whether and where the real crystal orders would also depend on quantum fluctuations and on the anisotropy, which is left out. The Curie–Weiss temperature is −12 K for these classical spins.", "Magnons, by UppASD's linear spin-wave theory without anisotropy: their band is 6.1 meV wide, and long waves travel at 7.4 km/s in the fastest direction. The long waves' speed in the slowest direction couldn't be settled."]}, "run_times": {"this_property": ["r²SCAN+U+rVV10 single point, 13 runs (spin-polarised): from 20 s (20 atoms, 36 k-points) to 66 s (40 atoms, 16 k-points) on 16 vCPUs (Intel Xeon), summing to 8.9 min.", "UppASD, classical Heisenberg Monte Carlo temperature scan with the model's ground state and spin waves (4 spins and 4 couplings per cell, supercells of some thousands of spins): 30 s on 16 vCPUs (AMD EPYC).", "Together these used 2.5 vCPU-hours."]}}